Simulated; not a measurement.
{"formula": "Ba2CaMgAl2F14", "space_group": "C2/c", "property": "surface energy and band edges", "of": {"face": "(3 1 0)", "termination": "half a plane of F, with 3 F at 0.43 Å, half a plane of F at 0.62 Å and 2 F at 1.11 Å beneath it as cut"}, "method": {"name": "r²SCAN on a slab, with HSE06 for the band edges that are marked so", "program": "dft", "known_error": "In our tests on ten faces, ionisation energies were on average 0.4 eV off in HSE06 and 0.8 in r²SCAN, and up to 1.1 and 1.7 too low (MgO), and seven faces' affinities 0.3 and 0.4 eV off on average, and up to 0.9 and 1.2; the surface energy is untested."}, "notes": ["The band edges are the crystal's own, and leave out the face's states in the gap.", "The cut isn't flat, but goes round some atoms.", "The slab is bare and stoichiometric. A learned potential (PET-OMat) chose its cut and starting positions, from which r²SCAN relaxed it, with its middle held. A reconstruction may have been missed.", "The remaining notes are on the crystal's structure and ground state.", "The gap of a halide in r²SCAN is typically 25 to 35% too narrow, by our tests."], "caution": "Some of these results are doubtful; see the notes after them.", "values": {"surface_energy_J_per_m2": 0.48, "ionisation_energy_eV": 9.33, "electron_affinity_eV": 0.9, "ionisation_energy_hse06_eV": 10.43, "electron_affinity_hse06_eV": 0.68, "gap_at_face_eV": 7.48, "filled_surface_states_above_valence_top_eV": 0.67, "empty_surface_states_below_conduction_bottom_eV": 0.28, "tensile_surface_stress_averaged_over_directions_N_per_m": 1.2, "outer_atoms_move_out_from_slab_middle_A": {"F": -0.47}}, "structure": {"cell": {"a": 13.57, "b": 5.198, "c": 14.58, "beta": 92.08}, "sites": [["Ba", "8f", 0.192, 0.4618, 0.1179], ["Ca", "4e", 0, 0.938, 0.25], ["Mg", "4a", 0, 0, 0], ["Al", "8f", 0.116, 0.4949, 0.3785], ["F", "8f", 0.0072, 0.4403, 0.6592], ["F", "8f", 0.0663, 0.0522, 0.1192], ["F", "8f", 0.0783, 0.3124, 0.4765], ["F", "8f", 0.1124, 0.2114, 0.9492], ["F", "8f", 0.1271, 0.218, 0.3063], ["F", "8f", 0.1587, 0.3017, 0.7847], ["F", "8f", 0.2406, 0.459, 0.422]], "relaxed_in": "r²SCAN", "starting_structure": "a measured one from the Crystallography Open Database", "slab": {"atoms": 200, "thickness_A": 17.1, "surface_cell": {"a": 10.34, "b": 14.58, "gamma": 91.4}}}, "ground_state": {"method": "r²SCAN", "program": "dft", "energy_above_hull_meV_per_atom": 0, "magnetic_order": "none"}, "notes_on_the_results": {"notes": ["The lowest of the face's empty states lies only 1.18 eV under the vacuum level, and so may reach well outside the face.", "The gap is wider than any in our tests, so the band edges may be off by more than in those.", "The cut breaks 10.6 Ba–F (2.65 to 3.00 Å), 4.0 Ca–F (2.37 to 2.52 Å) and 2.7 Mg–F (1.98 to 2.04 Å) bonds per nm², for the two new faces together.", "Another cut of this face gives 0.53 J/m²."]}, "run_times": {"this_property": ["The learned potential PET-OMat, first guess at the structure, which DFT may not use (40 atoms): 12 s on 4 vCPUs (AMD EPYC).", "The learned potential PET-OMat, screening and relaxations of candidate slabs, 4 runs: from 1.9 min (at most 128 atoms, 1 face) to 17 min (at most 128 atoms, 13 faces) on 16 vCPUs (AMD EPYC), summing to 34 min.", "r²SCAN relaxation in a fixed cell, 9 runs (cell with vacuum): from 19 s (40 atoms, 12 k-points, 6 steps) to 5.1 min (200 atoms, 4 k-points, 6 steps) on 16 vCPUs, summing to 21 min.", "r²SCAN relaxation in a fixed cell (120 atoms, 4 k-points, cell with vacuum, 6 steps): 7 s on one H100 GPU.", "r²SCAN single point, 5 runs: from 55 s (40 atoms, 6 k-points, cell with vacuum) to 5.1 min (120 atoms, 4 k-points, cell with vacuum) on 4 vCPUs, summing to 12 min.", "r²SCAN single point, 16 runs: from 10 s (80 atoms, 4 k-points, cell with vacuum) to 2.6 min (200 atoms, 4 k-points, cell with vacuum) on 16 vCPUs, summing to 18 min.", "r²SCAN single point with band energies, 5 runs (cell with vacuum): from 67 s (80 atoms, 12 k-points, bands at 29 k-points) to 15 min (200 atoms, 4 k-points, bands at 14 k-points) on 16 vCPUs, summing to 39 min.", "r²SCAN single point with band energies, 2 runs (40 atoms, bands at 1 k-point): 26 s (12 k-points) and 27 s (15 k-points) on 4 vCPUs (Intel Xeon).", "HSE06 single point (40 atoms, 12 k-points): 22 s on 16 vCPUs (AMD EPYC).", "HSE06 single point, 5 runs (cell with vacuum): from 45 s (80 atoms, 3 k-points) to 3.8 min (120 atoms, 2 k-points) on 16 vCPUs, summing to 9.8 min.", "Together these used 34 vCPU-hours and 7 s of an H100.", "These runs were for 5 cuts of its faces together."]}}